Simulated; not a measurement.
{"title": "Co-reactant's ligand exchange, on α-cristobalite SiO₂(101) with 4.9 single silanols per nm²: first AlCl₃ monomer binds at O–H and loses Cl as HCl; and in this step H₂O₂ replaces the grafted group's Cl with OOH, releasing HCl", "sort": "co-reactant's ligand exchange", "process": "Steps of this sort occur in a co-reactant's half-cycle of atomic layer deposition. These molecules and this surface are one of many combinations that were calculated for comparison, and need not be a working process.", "equation": "O–AlCl₂* + H₂O₂ → O–AlCl(OOH)* + HCl", "notation": "A star marks what is bound to the surface. The atoms before a grafted atom count the surface's hydrogens that its ligands have taken, and it may be bonded to more.", "surface": "α-cristobalite SiO₂(101) with 4.9 single silanols per nm², carrying the product of O–H* + AlCl₃ → O–AlCl₂* + HCl. Its Al atom is bonded to one O and one OH of the face's own", "molecules": ["AlCl₃, aluminium trichloride", "H₂O₂, hydrogen peroxide", "HCl, hydrogen chloride"], "series": [{"series": "on α-cristobalite SiO₂(101) with 4.9 single silanols per nm²: first MCl₃ binds at O–H and loses Cl as HCl; and in this step H₂O₂ replaces the grafted group's Cl with OOH, releasing HCl", "what_changes": "the central atom M", "here": "Al"}, {"series": "on α-cristobalite SiO₂(101) with 4.9 single silanols per nm²: first AlL₃ binds at O–H and loses L as HL; and in this step H₂O₂ replaces the grafted group's L with OOH, releasing HL", "what_changes": "the ligand L", "here": "Cl"}, {"series": "on α-cristobalite SiO₂(101) with 4.9 single silanols per nm²: first AlCl₃ monomer binds at O–H and loses Cl as HCl; and in this step HY replaces the grafted group's Cl with Y, releasing HCl", "what_changes": "the molecule HY", "here": "H₂O₂"}], "method": {"slab": "The slab was cut from the bulk crystal, with two sheets of tetrahedra. Its lowest layers are held at the bulk's places, and their cut bonds are capped with H. Its top was annealed with the learned potential PET-MAD-S 1.6, and r²SCAN+rVV10 then chose among several forms. The cell has r²SCAN+rVV10's own lattice constants. For this record DFT relaxed all but the 40 held atoms of the slab's 114 (AlSi₃₂H₁₅O₆₄Cl₂), in a periodic cell of 12.86 by 12.86 Å at 99° (1.63 nm²) that is 25 Å high. Any DFT that went into making the slab beforehand, as for its lattice constants, was done in our DFT code, another plane-wave PAW code.", "dft": "Plane-wave PAW DFT in VASP 6.6.1, with a cutoff of 500 eV, the Γ point alone, Gaussian smearing of 0.01 eV and a dipole correction. Each gas is one molecule in a box, at the same cutoff. The PAW datasets are VASP's Al, Cl_h, H_GW, O_GW_new and Si, whose projectors are applied in real space on slabs. Structures were converged on r²SCAN+rVV10's own forces, to 0.03 eV/Å unless a doubt says otherwise, by our optimiser, in which a learned potential only chooses the next point. Each energy is then a single point from a fresh start, with its total moment held at a whole number. Where a closed shell on a slab had orbitals that polarise easily, or a narrow gap, a start with opposed moments was tried too, and a triplet if that won, if the gap was narrow or, in r²SCAN+rVV10, if one atom had filled and empty levels close together. A molecule with a small gap was tried at other total moments. Other methods began from r²SCAN+rVV10's moments, and on a slab kept an open shell's total. The lowest state is given, and that search can miss a lower one. The values in HSE06-D3(BJ), rev-vdW-DF2 and RPBE are such single points on r²SCAN+rVV10's structures, and not those methods' own minima or saddles. RPBE has no dispersion term, so can put a state that dispersion binds, as it does a large adsorbed molecule, far too high. Short launches in RPBE start each run, seed its spins, and print the charges of r²SCAN+rVV10's orbitals, which they then hold still. Their energies and forces, of which VASP can warn, aren't used.", "search": "Paths were searched with the potential PET-MAD (PET-MAD-S 1.6, learned from r²SCAN without spin), with D3(BJ) added. From 6 choices of reacting atoms it relaxed 224 poses with the bonds half made, tried to climb from 32 of them to saddles, and drove the bonds from 20 other starts, and found 28 paths, repeats included. The choices were of these sorts: at the grafted Al, with the molecule's hydrogen going straight to the Cl; at the grafted Al, with the molecule's proton passed on by an OH bonded to one Si; at the grafted Al, with the molecule's proton passed on by an OH bonded to one Al and one Si. A second learned potential made 164 further searches for saddles and relaxed 200 poses of the adsorbed gas. 7 of the lowest paths were then tried in DFT. The record gives one that runs downhill from the gas if there is one, and otherwise the lowest, preferring those without side reactions. Each saddle has a negative curvature in DFT, and was followed down on both sides. A lower path, or another reaction altogether, may exist. Any barrier between the gas and the path's start wasn't searched for in DFT.", "zero_point_terms": "They are harmonic, from the vibrations of 10 atoms at and around the reacting bonds, with all the others held. Each is for r²SCAN+rVV10's own states, and needn't suit a method whose value is between others. DFT's are from central differences of 0.03 Å, which soften the turning of an X–H, so that a free H₂'s or HF's reads up to about 200i cm⁻¹. "}, "known_errors": ["This sort of step missed our check against measurements. Against 4 measured apparent activation energies, of silanes with silica's OH and of water with Al–CH₃, with zero-point terms added, r²SCAN+rVV10 was off by 0.27 eV on average (31% of their mean size), and too low in 2. On the same structures the error was 0.26 eV (30%) in HSE06-D3(BJ), 0.28 eV (33%) in rev-vdW-DF2, 0.48 eV (56%) in RPBE. Of 5 differences over 0.3 eV between those cases, r²SCAN+rVV10 had the right sign in 3, and was off by 0.45 eV (55%) on average. One reference was measured in supercritical CO₂, and one is our slope through two measured rates. No barrier of a metal precursor, or on a nitride, was checked. As a rough test of energies, one molecule's ligand exchanges in r²SCAN+rVV10 released this share of a whole cycle's measured heat, which includes the film's condensation: 72% for Al₂O₃. These checks, and any counts of repeated searches, are from calculations in our DFT code, another code. On our DFT code's structures for 81 cases, VASP's barriers and energies differed from that code's by a mean 0.016 eV in r²SCAN+rVV10 (1.4% of their mean size), by 0.009 eV or less in HSE06-D3(BJ) and RPBE (under 1%), and by 0.031 eV in rev-vdW-DF2 (3%). In the 38 quickest of 64 cases that were repeated whole, r²SCAN+rVV10's values differed by a median 0.013 eV (1%). But three of those searches ended with another path or site, and had values up to fourfold, or 1.5 eV, apart.", "In 97 random steps of this kind, searched with one potential, a second search with twice the tries found a path more than 0.1 eV lower, or one with no barrier, in 16, where barriers averaged 0.9 eV. Three slower ones hadn't ended, and neither search can find a mechanism that wasn't among its routes.", "In our DFT code, a finer k-mesh moved barriers and reaction energies by under 0.01 eV on average (under 1%), and by 0.17 eV at most.", "Energies are electronic ones, extrapolated to no smearing, with no zero-point, thermal or entropy terms and no spin–orbit coupling. They hold for this slab and coverage, and the slab's size wasn't varied for this case."], "doubts": ["Some of these results are doubtful; see the notes after them."], "reacting_bonds": {"site_and_mechanism": "at the grafted Al, with the molecule's hydrogen going straight to the Cl", "bonds_to_form": ["H117–Cl113", "Al112–O115"], "bonds_to_break": ["O115–H117"], "bonds_free_to_break_or_stay": ["Al112–Cl113"]}, "outcome": "One saddle was found on the path.", "values": [{"quantity": "barrier", "definition": "The energy of the saddle less that of the adsorbed complex. The path itself starts 0.44 eV above the latter, and no barrier between those two was calculated.", "eV": {"r²SCAN+rVV10": 1.25, "HSE06-D3(BJ)": 1.31, "rev-vdW-DF2": 1.19, "RPBE": 1.31}, "agreement": "The slab's 3 methods with dispersion span 0.12 eV, or 10% of r²SCAN+rVV10's value.", "zero_point_term_to_add_eV": {"r²SCAN+rVV10": -0.05}}, {"quantity": "saddle's energy from the gas", "definition": "The energy of the saddle less that of the reactants apart. It's negative where the saddle lies below the gas's level.", "eV": {"r²SCAN+rVV10": 0.23, "HSE06-D3(BJ)": 0.41, "rev-vdW-DF2": 0.26, "RPBE": 0.87}, "agreement": "The slab's 3 methods with dispersion agree on the sign, and span 0.18 eV, or 78% of r²SCAN+rVV10's value. RPBE, without dispersion, has the same sign as r²SCAN+rVV10.", "zero_point_term_to_add_eV": {"r²SCAN+rVV10": 0.01}}, {"quantity": "reverse barrier", "definition": "The energy of the saddle less that of the path's end.", "eV": {"r²SCAN+rVV10": 0.48, "HSE06-D3(BJ)": 0.51, "rev-vdW-DF2": 0.49, "RPBE": 0.68}, "agreement": "The slab's 3 methods with dispersion span 0.03 eV, or 6% of r²SCAN+rVV10's value.", "zero_point_term_to_add_eV": {"r²SCAN+rVV10": 0.05}}, {"quantity": "adsorption energy", "definition": "The energy of the adsorbed complex less that of the reactants apart. It's negative where the gas binds, before it reacts. Only places near the reacting sites were searched.", "eV": {"r²SCAN+rVV10": -1.01, "HSE06-D3(BJ)": -0.9, "rev-vdW-DF2": -0.93, "RPBE": -0.43}, "agreement": "The slab's 3 methods with dispersion agree on the sign, and span 0.11 eV, or 11% of r²SCAN+rVV10's value. RPBE, without dispersion, has the same sign as r²SCAN+rVV10.", "zero_point_term_to_add_eV": {"r²SCAN+rVV10": 0.05}}, {"quantity": "reaction energy", "definition": "The energy of the products apart less that of the reactants apart. It's negative where the step releases energy. The surface after was relaxed from this path's end, and may not be in its lowest form.", "eV": {"r²SCAN+rVV10": 0.22, "HSE06-D3(BJ)": 0.33, "rev-vdW-DF2": 0.22, "RPBE": 0.25}, "agreement": "The slab's 3 methods with dispersion agree on the sign, and span 0.11 eV, or 50% of r²SCAN+rVV10's value. RPBE, without dispersion, has the same sign as r²SCAN+rVV10.", "zero_point_term_to_add_eV": {"r²SCAN+rVV10": -0.1}}, {"quantity": "reaction energy before anything leaves", "definition": "The energy of the path's end less that of the reactants apart.", "eV": {"r²SCAN+rVV10": -0.25, "HSE06-D3(BJ)": -0.1, "rev-vdW-DF2": -0.23, "RPBE": 0.2}, "agreement": "The slab's 3 methods with dispersion agree on the sign, and span 0.15 eV, or 60% of r²SCAN+rVV10's value. RPBE, without dispersion, has the opposite sign to r²SCAN+rVV10.", "zero_point_term_to_add_eV": {"r²SCAN+rVV10": -0.05}}, {"quantity": "desorption energy of what leaves", "definition": "The energy of the products apart less that of the path's end. It includes the surface's relaxation afterwards, and no barrier to it was searched for.", "eV": {"r²SCAN+rVV10": 0.46, "HSE06-D3(BJ)": 0.44, "rev-vdW-DF2": 0.45, "RPBE": 0.06}, "agreement": "The slab's 3 methods with dispersion agree on the sign, and span 0.02 eV, or 4% of r²SCAN+rVV10's value. RPBE, without dispersion, has the same sign as r²SCAN+rVV10.", "zero_point_term_to_add_eV": {"r²SCAN+rVV10": -0.06}}], "rate_constants": {"about": "log₁₀ of rates in s⁻¹ over one saddle at one site, by harmonic transition-state theory. Each takes its method's energies, and r²SCAN+rVV10's quantum vibrations of the atoms that the zero-point terms cover, with those under 50 cm⁻¹ raised to that. The spread is that of the methods with dispersion. It isn't the whole error, since tunnelling, other paths, anharmonic motion and the other atoms' entropy are left out. None is given where a barrier is too low for the theory, or from a molecule that the method binds by under 3kT. They haven't been checked against measurements, and aren't rates of growth or etching.", "tables": [{"of": "From the gas over the saddle. It's for a free site and an ideal gas at 1 Torr, and holds while adsorbed molecules mostly desorb again. None is given where they would mostly fill the site.", "rates": [{"celsius": 200, "log10_per_second": {"r²SCAN+rVV10": -1.4, "HSE06-D3(BJ)": -3.3, "rev-vdW-DF2": -1.7, "RPBE": -8.3}, "spread_in_decades": 1.9}, {"celsius": 300, "log10_per_second": {"r²SCAN+rVV10": -1.0, "HSE06-D3(BJ)": -2.5, "rev-vdW-DF2": -1.2, "RPBE": -6.6}, "spread_in_decades": 1.5}, {"celsius": 400, "log10_per_second": {"r²SCAN+rVV10": -0.6, "HSE06-D3(BJ)": -1.9, "rev-vdW-DF2": -0.8, "RPBE": -5.4}, "spread_in_decades": 1.3}]}, {"of": "From the adsorbed complex over the saddle. The molecule can desorb instead, so this doesn't rank gases by how readily they react.", "rates": [{"celsius": 100, "log10_per_second": {"r²SCAN+rVV10": -3.9, "HSE06-D3(BJ)": -4.7, "rev-vdW-DF2": -3.1, "RPBE": -4.7}, "spread_in_decades": 1.6}, {"celsius": 200, "log10_per_second": {"r²SCAN+rVV10": -0.5, "HSE06-D3(BJ)": -1.1, "rev-vdW-DF2": 0.2, "RPBE": -1.1}, "spread_in_decades": 1.3}, {"celsius": 300, "log10_per_second": {"r²SCAN+rVV10": 1.8, "HSE06-D3(BJ)": 1.3, "rev-vdW-DF2": 2.3, "RPBE": 1.3}, "spread_in_decades": 1.0}, {"celsius": 400, "log10_per_second": {"r²SCAN+rVV10": 3.3, "HSE06-D3(BJ)": 2.9, "rev-vdW-DF2": 3.8, "RPBE": 2.9}, "spread_in_decades": 0.9}]}, {"of": "Backwards from the path's end over the saddle. The molecule can desorb instead, so this doesn't rank gases by how readily they react.", "rates": [{"celsius": 100, "log10_per_second": {"r²SCAN+rVV10": 4.8, "HSE06-D3(BJ)": 4.4, "rev-vdW-DF2": 4.7, "RPBE": null}, "spread_in_decades": 0.4}, {"celsius": 200, "log10_per_second": {"r²SCAN+rVV10": 6.3, "HSE06-D3(BJ)": 6.0, "rev-vdW-DF2": 6.2, "RPBE": null}, "spread_in_decades": 0.3}, {"celsius": 300, "log10_per_second": {"r²SCAN+rVV10": 7.3, "HSE06-D3(BJ)": 7.0, "rev-vdW-DF2": 7.2, "RPBE": null}, "spread_in_decades": 0.3}, {"celsius": 400, "log10_per_second": {"r²SCAN+rVV10": 7.9, "HSE06-D3(BJ)": 7.7, "rev-vdW-DF2": 7.9, "RPBE": null}, "spread_in_decades": 0.2}]}]}, "notes": ["A separate search over sites and conformers found no product of this equation alone that lies more than 0.05 eV below this path's.", "HSE06-D3(BJ)'s exact exchange is on VASP's coarser grid (PRECFOCK = Fast). "], "states": {"about": "All of these are r²SCAN+rVV10's, unless a key names another method. An atom's number is its place in the cell, and a bonded neighbour is any atom within about 1.3 times the sum of the covalent radii, which at a saddle can be a mere contact. Energies count from the surface before the step, with any arriving gas far away. An imaginary wavenumber is from DFT's curvature along a direction that the optimiser's model gave, so its size is roughly a lower limit. Stiff vibrations are the harmonic ones above 1300 cm⁻¹, of the atoms around the reacting bonds alone. A slab's gap and edges are those of the whole thin slab at its k-points, surface states and underside included, so they aren't the material's own. Where a molecule has no bound empty level, its LUMO is a state of its box. The dipole is the whole cell's, and is positive where its positive end is on top. Bader's charges are from VASP's smooth valence density, in basins that critic2 found, and in tests lay up to 0.23 e from those of our DFT code (about 6% of Si's, and 10% of H's). ", "in_order": [{"state": "the surface before the step", "is": "a minimum", "lengths_Å": {"Al112–Cl113": 2.12}, "stiff_vibrations_per_cm": [3452], "bonded_neighbours_Å": {"Al112": "O98 1.71, O105 1.91, Cl114 2.12, Cl113 2.12", "Cl113": "Al112 2.12"}, "bader_charges_e": {"Al112": 2.44, "Cl113": -0.8}, "gap_eV": {"r²SCAN+rVV10": 6.41, "HSE06-D3(BJ)": 7.32}, "band_edges_from_the_vacuum_eV": {"r²SCAN+rVV10": {"highest_filled": -8.35, "lowest_empty": -1.95}, "HSE06-D3(BJ)": {"highest_filled": -9.05, "lowest_empty": -1.73}}, "dipole_e_Å": -0.44}, {"state": "the arriving gas", "is": "a molecule of H₂O₂", "lengths_Å": {"O115–H117": 0.97}, "stiff_vibrations_per_cm": [1327, 1430, 3727, 3729], "bonded_neighbours_Å": {"O115": "H117 0.97, O116 1.45", "H117": "O115 0.97"}, "bader_charges_e": {"O115": -0.61, "H117": 0.61}, "homo_lumo_gap_eV": {"r²SCAN+rVV10": 5.93, "HSE06-D3(BJ)": 7.35}}, {"state": "the adsorbed complex", "is": "a minimum off the path, the lowest that was found with the gas whole, which may lie at another site", "energy_eV": -1.01, "lengths_Å": {"O115–H117": 0.98, "O115–H102": 1.49, "H117–O107": 1.99}, "stiff_vibrations_per_cm": [1347, 1389, 1422, 2419, 3452, 3714], "bonded_neighbours_Å": {"H102": "O105 1.04", "O107": "H110 0.97, Si83 1.63", "O115": "H117 0.98, O116 1.45", "H117": "O115 0.98"}, "bader_charges_e": {"H102": 0.69, "O107": -1.48, "O115": -0.68, "H117": 0.68, "sum over the atoms from the gas": 0.04}, "gap_eV": {"r²SCAN+rVV10": 6.14, "HSE06-D3(BJ)": 7.31}, "dipole_e_Å": -0.18}, {"state": "the path's start", "is": "a minimum", "energy_eV": -0.57, "lengths_Å": {"H117–Cl113": 2.59, "Al112–O115": 2.07, "O115–H117": 0.97, "Al112–Cl113": 2.17}}, {"state": "the saddle", "is": "a saddle", "energy_eV": 0.23, "lengths_Å": {"H117–Cl113": 1.79, "Al112–O115": 1.87, "O115–H117": 1.04, "Al112–Cl113": 2.94}, "angles_deg": {"O115–H117–Cl113": 137, "Al112–Cl113–H117": 53, "H117–O115–Al112": 104, "Cl113–Al112–O115": 62}, "stiff_vibrations_per_cm": [1309, 1453, 2572, 3067, 3573], "bonded_neighbours_Å": {"Al112": "O98 1.70, O105 1.86, O115 1.87, Cl114 2.17", "Cl113": "none", "O115": "H117 1.04, O116 1.46, Al112 1.87", "H117": "O115 1.04"}, "bader_charges_e": {"Al112": 2.47, "Cl113": -0.7, "O115": -0.84, "H117": 0.66}, "gap_eV": {"r²SCAN+rVV10": 4.72, "HSE06-D3(BJ)": 6.04}, "dipole_e_Å": -0.12}, {"state": "the path's end", "is": "a minimum", "energy_eV": -0.25, "lengths_Å": {"H117–Cl113": 1.37, "Al112–O115": 1.77, "O115–H117": 1.49, "Al112–Cl113": 4.32}, "stiff_vibrations_per_cm": [1353, 1839, 3370, 3726], "bonded_neighbours_Å": {"Al112": "O98 1.71, O115 1.77, O105 1.88, Cl114 2.12", "Cl113": "H117 1.37", "O115": "O116 1.47, Al112 1.77", "H117": "Cl113 1.37"}, "bader_charges_e": {"Al112": 2.47, "Cl113": -0.51, "O115": -0.77, "H117": 0.47}, "gap_eV": {"r²SCAN+rVV10": 5.51, "HSE06-D3(BJ)": 7.04}, "dipole_e_Å": -0.1}, {"state": "the surface after the step", "is": "a minimum", "lengths_Å": {"Al112–O115": 1.77}, "stiff_vibrations_per_cm": [1306, 3625, 3750], "bonded_neighbours_Å": {"Al112": "O98 1.70, O115 1.77, O105 1.89, Cl114 2.11", "O115": "O116 1.48, Al112 1.77"}, "bader_charges_e": {"Al112": 2.46, "O115": -0.77}, "gap_eV": {"r²SCAN+rVV10": 5.37, "HSE06-D3(BJ)": 7.0}, "band_edges_from_the_vacuum_eV": {"r²SCAN+rVV10": {"highest_filled": -7.39, "lowest_empty": -2.02}, "HSE06-D3(BJ)": {"highest_filled": -8.41, "lowest_empty": -1.41}}, "dipole_e_Å": 0.02}, {"state": "the leaving gas", "is": "a molecule of HCl", "lengths_Å": {"H117–Cl113": 1.28}, "stiff_vibrations_per_cm": [2976], "bonded_neighbours_Å": {"Cl113": "H117 1.28", "H117": "Cl113 1.28"}, "bader_charges_e": {"Cl113": -0.3, "H117": 0.3}, "homo_lumo_gap_eV": {"r²SCAN+rVV10": 7.79, "HSE06-D3(BJ)": 8.3}}]}, "structures": {"about": "Positions in Å of the reacting groups and the atoms that hold them, with the vacuum along +z. The slab is periodic in its plane, so two bonded atoms may be printed a cell apart. The minima and saddles are r²SCAN+rVV10's.", "the path's start": "O98 1.72 11.23 13.81; O105 4.58 11.39 14.07; Al112 2.85 11.36 15.09; Cl113 3.55 9.61 16.19; Cl114 3.23 13.37 15.86; O115 1.29 11.20 16.45; O116 0.49 12.36 16.78; H117 1.56 10.84 17.31; H118 1.18 13.05 16.71", "the saddle": "O98 1.65 11.27 13.87; O105 4.62 11.21 14.00; Al112 3.00 11.47 14.89; Cl113 2.74 8.59 15.40; Cl114 3.31 13.54 15.47; O115 3.04 10.91 16.67; O116 4.16 11.40 17.46; H117 3.11 9.87 16.60; H118 4.00 12.36 17.36", "the path's end": "O98 1.65 11.22 13.83; O105 4.62 11.32 14.02; Al112 2.96 11.44 14.90; Cl113 2.97 7.20 15.76; Cl114 3.04 13.29 15.91; O115 3.02 10.04 15.99; O116 4.34 10.20 16.61; H117 2.89 8.56 15.87; H118 4.09 10.34 17.54"}, "notes_on_the_results": {"doubts": ["The path's start lies 0.44 eV above the adsorbed complex. No path up to it was converged, so a higher saddle may lie there. Or a much easier way may start from that complex."]}, "run_times": ["search for the lowest product with the learned potential PET-MAD and D3(BJ), 2 runs (116 to 118 atoms): 309 to 654 s each on 16 vCPUs (AMD EPYC).", "first guesses at the step's saddles with the learned potential PET-MAD and D3(BJ), 2 runs (116 to 118 atoms): 253 to 566 s each on 16 vCPUs (AMD EPYC, Intel Xeon).", "relaxations with a learned potential, and not DFT, 3 runs (114 to 118 atoms): 23 to 54 s each on one shared H100.", "checks of the proposed structures with the learned potential PET-MAD and D3(BJ), 3 runs (116 to 118 atoms): 34 to 326 s each on 8 vCPUs (AMD EPYC, Intel Xeon).", "r²SCAN+rVV10 relaxation in VASP, with the learned potential PET-MAD choosing the steps, 15 runs (112 to 118 atoms): 284 to 1,189 s each on 32 vCPUs (AMD EPYC, Intel Xeon).", "r²SCAN+rVV10 single point in VASP, after a rough start in RPBE, 18 runs (112 to 118 atoms): 223 to 1,328 s each on 32 vCPUs (AMD EPYC, Intel Xeon).", "r²SCAN+rVV10 relaxation of a molecule in VASP, with the learned potential PET-MAD choosing the steps, 3 runs (2 to 4 atoms): 68 to 191 s each on 8 vCPUs (AMD EPYC, Intel Xeon).", "r²SCAN+rVV10 single point of a molecule in VASP, after a rough start in RPBE, 3 runs (2 to 4 atoms): 102 to 128 s each on 8 vCPUs (AMD EPYC).", "search for the step's paths with the learned potential PET-MAD and D3(BJ) (118 atoms): 3,110 s on 16 vCPUs (Intel Xeon).", "searches for saddles and their ends with a learned potential, and not DFT, 3 runs (118 atoms): 21 to 489 s each on one shared H100.", "turning groups about their bonds, with no energies: 2 s on 4 vCPUs (Intel Xeon).", "r²SCAN+rVV10 search for saddles and their ends in VASP, with the learned potential PET-MAD choosing the steps (118 atoms): 10,014 s on 32 vCPUs (AMD EPYC).", "rev-vdW-DF2 single point of a molecule in VASP, after a rough start in RPBE, 2 runs (2 to 4 atoms): 35 to 38 s each on 8 vCPUs (AMD EPYC, Intel Xeon).", "RPBE single point of a molecule in VASP, after a rough start in RPBE, 2 runs (2 to 4 atoms): 16 to 20 s each on 8 vCPUs (AMD EPYC, Intel Xeon).", "HSE06-D3(BJ) single point of a molecule in VASP, after a rough start in RPBE, 2 runs (2 to 4 atoms): 27 to 29 s each on 8 vCPUs (AMD EPYC, Intel Xeon).", "rev-vdW-DF2 single point in VASP, after a rough start in RPBE, 5 runs (114 to 118 atoms): 178 to 299 s each on 16 vCPUs (AMD EPYC).", "RPBE single point in VASP, after a rough start in RPBE, 5 runs (114 to 118 atoms): 153 to 274 s each on 16 vCPUs (AMD EPYC, Intel Xeon).", "HSE06-D3(BJ) single point in VASP, after a rough start in RPBE, 5 runs (114 to 118 atoms): 431 to 593 s each on 32 vCPUs (AMD EPYC, Intel Xeon).", "r²SCAN+rVV10 force constants by finite differences in VASP, 5 runs (114 to 118 atoms): 3,161 to 4,927 s each on 32 vCPUs (AMD EPYC, Intel Xeon).", "r²SCAN+rVV10 force constants by finite differences in VASP, 2 runs (2 to 4 atoms): 276 to 717 s each on 8 vCPUs (AMD EPYC)."]}